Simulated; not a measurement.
{"formula": "CsCr3O8", "space_group": "Pnma", "property": "refractive index and optical absorption", "method": {"name": "r²SCAN+U by independent particles, moved to HSE06's gap, without excitons, local fields, phonons or spin–orbit coupling", "program": "dft", "known_error": "We have no test on magnets, and in our tests on 54 other crystals with direct gaps over 1.2 eV, it missed the refractive index measured below the gap by 3% on average."}, "notes": ["In a magnet one shift for all transitions is crude, and those within an ion's own shell, which colour many such crystals, are missing.", "The onsets share the error of HSE06's gap. In our tests on 44 magnetic insulators of 3d metals, HSE06 missed the measured gap, mostly an edge of absorption, by 0.7 eV on average, and was usually too wide.", "The remaining notes are on the crystal's structure and ground state.", "A real form can lie above another if it is made at high pressure or temperature. DFT can also misrank two forms, as r²SCAN puts rutile above anatase, and hcp Co above bcc.", "In our tests on oxides, the gap in r²SCAN with a U missed measured ones by 0.5 eV on average, and was about as often too wide as too narrow.", "r²SCAN+U can choose the wrong magnetic order, or give one to a crystal that really has none."], "structure": {"cell": {"a": 16.205, "b": 5.493, "c": 8.339}, "sites": [["Cs", "4c", 0.22, 0.25, 0.0115], ["Cr", "4c", 0.1083, 0.25, 0.5447], ["Cr", "4c", 0.4193, 0.25, 0.634], ["Cr", "4c", 0.4554, 0.25, 0.2398], ["O", "4c", 0.0165, 0.25, 0.4621], ["O", "4c", 0.1795, 0.25, 0.4131], ["O", "4c", 0.3344, 0.25, 0.7308], ["O", "4c", 0.3934, 0.25, 0.4401], ["O", "8d", 0.0279, -0.0021, 0.1758], ["O", "8d", 0.1198, 0.0008, 0.6581]], "relaxed_in": "r²SCAN+U (U = 1 eV on Cr)", "starting_structure": "a measured one from the Crystallography Open Database"}, "values": {"refractive_index_at_long_wavelengths": 2.12, "electronic_permittivity": 4.48, "refractive_index_at_589_nm": 2.24, "refractive_index_at_589_nm_by_polarisation": {"along a": 2.2, "along b": 2.29, "along c": 2.22}, "birefringence_at_long_wavelengths": 0.051, "birefringence_at_589_nm": 0.086, "abbe_number": 11, "onset_of_direct_absorption_at_1_per_μm_eV": 3.11, "onset_above_band_gap_eV": 0.0, "onset_of_direct_absorption_at_10_per_μm_eV": 3.4, "direct_absorption_at_589_nm_per_μm": 0, "efficiency_of_an_ideal_solar_cell_0.5_μm_thick_by_direct_absorption_percent": 3.4}, "ground_state": {"method": "r²SCAN+U", "program": "dft", "energy_above_hull_meV_per_atom": 6, "magnetic_order": "antiferromagnetic"}, "notes_on_the_results": {"notes": ["Every transition is moved up by 1.20 eV, which makes the least direct gap 3.11 eV, as in HSE06. That is also its band gap.", "The transition across r²SCAN+U's least direct gap is weak: its Kane energy 2|p|²/m is 0.11 eV, as a mean over polarisations (0.10 along a, 0.00 along b and 0.24 along c). Several states lie at each end, and the Kane energy is summed over those at one end. The first transition at that point whose mean Kane energy is 1 eV or more lies 1.22 eV higher.", "The polarisations' onsets lie close together: their spread, from where one reaches 1 per μm to where all do, is 0.06 eV.", "Up to 10 eV, the mean ε₂, smoothed by 0.1 eV, has peaks of 3.0 at 3.7 eV and 5.3 at 4.8 eV.", "Sunlight (AM1.5G) offers 1.3 mA/cm² above the band gap of 3.11 eV, of which a film 500 nm thick on a mirror, with no reflection at its front, absorbs 1.3. With only the radiative loss of a perfect absorber with that gap, a film's efficiency would be 3.4%.", "The remaining notes are on the crystal's structure and ground state.", "The crystal lies 6 meV per atom above another structure of this formula, one built by analogy with a form of RbCr₃O₈, in space group C2/m."]}, "run_times": {"this_property": ["HSE06 single point with band energies (96 atoms, 3 k-points, bands at 2 k-points, spin-polarised): 3.6 min on 32 vCPUs (Intel Xeon).", "r²SCAN+U single point with independent-particle optics (96 atoms, 32 k-points, 821 bands, k·p interpolation between the k-points, spin-polarised): 12 min on 16 vCPUs (AMD EPYC).", "r²SCAN+U single point with independent-particle optics (96 atoms, 32 k-points, 1 k-point for the optics, 258 empty bands, spin-polarised): 28 min on 16 vCPUs (AMD EPYC).", "Together these used 12 vCPU-hours."]}}